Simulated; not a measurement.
{"series": "Hf through openings in monolayer 1T-PtS₂", "what_changes": "the opening", "about": "These values are gathered from the members' own records, and the series may have further members that aren't given here. A pair of members is compared in the methods that have both. The methods disagree on it if two put it in opposite orders, each by more than any stated margin, and it's otherwise too close to tell if one is within that margin. Signs are counted likewise. A percentage is null where the mean size is within the margin. Agreement between methods doesn't show that they're right.", "quantities": [{"quantity": "the barrier for one neutral atom to pass through, from where it lands on the upper face (0 where it falls into the opening; a low one can hide a deep trap, as it leaves out the energy to get away), in eV", "methods_and_checks": ["Plane-wave PAW DFT in our DFT code, on a neutral, free-standing sheet. r²SCAN+rVV10 (in TaS₂ and NbS₂, rev-vdW-DF2) relaxed the minima and paths, which the learned potential PET-MAD-S 1.6 proposed, and the other functionals are single points at its structures. The barriers are unchecked, as we found no measured one for a metal's passage through a known opening. Against related measurements, mostly on supported sheets or bulk crystals, r²SCAN+rVV10 missed two of our marks. Taking a top under the free atom's energy plus 0.3 eV as passable, it gave 4 of 5 reported outcomes (3 of them inferred with DFT's help), but not the only one that was blocked, Au at bilayer silica. For K on graphene it gave a binding 46% (0.46 eV) stronger, and a height just over 7% lower, than those on graphite, against marks of 25% and 7%. It met our marks on 6 bond lengths in graphene's holes (1.2% off on average; 4 are EXAFS fits of N-doped carbon powders) and on adatoms' sites and magnetism (5 of 6 right, but not Co's site). The search can miss a lower path or minimum. A second one, with other random starts and twice the effort, moved 5 of 58 random cases' barriers by over 0.1 eV: one down by 0.4 eV (53%), and four up by 8 to 14%. Another learned potential led DFT to a barrier over 0.1 eV lower in 2 of 27 (by 4 to 5%), and to such a deeper minimum in 1 of 28 (by 7% of its binding). Cells about twice as large moved 10 barriers by 0.05 eV on average (1.5% of their mean, but 45% of the smallest), and their binding energies by up to 7%, though the cases that depend most on the k-mesh weren't among them. In 4 cases VASP, on the same structures, differed by up to 0.02 eV in the barrier (at most 8%) and up to 0.13 eV in the binding energy (29% of that one)."], "members": [{"member": "no defect", "note": "A trap lies on the path, out of which the atom has to climb about 2.9 eV in r²SCAN+rVV10, more than the barrier from above.", "r²SCAN+rVV10": 0.46, "HSE06+rVV10": 0.54, "rev-vdW-DF2": 0.37, "RPBE": 0.18}, {"member": "one S vacancy in the upper face", "note": "A trap lies on the path, out of which the atom has to climb about 3.8 eV in r²SCAN+rVV10, more than the barrier from above. On the way from below the atom meets a trap, out of which it has to climb about 2.6 eV in r²SCAN+rVV10, more than the barrier from that side. In r²SCAN+rVV10 the cell's moment is 0 μB at the upper landing and 2 at the top, so the barrier assumes that the spin changes freely on the way.", "r²SCAN+rVV10": 2.88, "HSE06+rVV10": 3.07, "rev-vdW-DF2": 2.54, "RPBE": 2.32}, {"member": "two S vacancies, one in each face and as close as they can be", "note": "A trap lies on the path, out of which the atom has to climb about 2.2 eV in r²SCAN+rVV10, more than the barrier from above. A negative barrier means that those single points put the top's structure under the landing's, so that they show no barrier at that structure. In r²SCAN+rVV10 the opening holds the atom 2.7 eV more tightly than the perfect sheet does, so getting away costs more than passing. ", "r²SCAN+rVV10": 0.01, "HSE06+rVV10": 0.04, "rev-vdW-DF2": -0.06, "RPBE": -0.05}], "agreement": {"margin": 0.1, "all methods": {"on_each_member's_sign": {"agree": 2, "disagree": 0, "too_close_to_tell": 1}, "on_each_pair's_order": {"agree": 3, "disagree": 0}}, "HSE06+rVV10 against r²SCAN+rVV10": {"on_each_member's_sign": {"agree": 2, "disagree": 0, "too_close_to_tell": 1}, "on_each_pair's_order": {"agree": 3, "disagree": 0}, "mean_difference": 0.1, "mean_absolute_difference_as_percent_of_the_mean_size": 9.0, "mean_absolute_difference_in_changes_between_members_as_percent_of_their_mean_size": 5.6}, "rev-vdW-DF2 against r²SCAN+rVV10": {"on_each_member's_sign": {"agree": 2, "disagree": 0, "too_close_to_tell": 1}, "on_each_pair's_order": {"agree": 3, "disagree": 0}, "mean_difference": -0.167, "mean_absolute_difference_as_percent_of_the_mean_size": 14.9, "mean_absolute_difference_in_changes_between_members_as_percent_of_their_mean_size": 9.4}, "RPBE against r²SCAN+rVV10": {"on_each_member's_sign": {"agree": 2, "disagree": 0, "too_close_to_tell": 1}, "on_each_pair's_order": {"agree": 3, "disagree": 0}, "mean_difference": -0.3, "mean_absolute_difference_as_percent_of_the_mean_size": 26.9, "mean_absolute_difference_in_changes_between_members_as_percent_of_their_mean_size": 17.4}}}, {"quantity": "the atom's binding energy in the deepest minimum that was found at the opening with the sheet's atoms in their places, from the free atom (positive where it binds), in eV", "methods_and_checks": ["Plane-wave PAW DFT in our DFT code, on a neutral, free-standing sheet. r²SCAN+rVV10 (in TaS₂ and NbS₂, rev-vdW-DF2) relaxed the minima and paths, which the learned potential PET-MAD-S 1.6 proposed, and the other functionals are single points at its structures. The barriers are unchecked, as we found no measured one for a metal's passage through a known opening. Against related measurements, mostly on supported sheets or bulk crystals, r²SCAN+rVV10 missed two of our marks. Taking a top under the free atom's energy plus 0.3 eV as passable, it gave 4 of 5 reported outcomes (3 of them inferred with DFT's help), but not the only one that was blocked, Au at bilayer silica. For K on graphene it gave a binding 46% (0.46 eV) stronger, and a height just over 7% lower, than those on graphite, against marks of 25% and 7%. It met our marks on 6 bond lengths in graphene's holes (1.2% off on average; 4 are EXAFS fits of N-doped carbon powders) and on adatoms' sites and magnetism (5 of 6 right, but not Co's site). The search can miss a lower path or minimum. A second one, with other random starts and twice the effort, moved 5 of 58 random cases' barriers by over 0.1 eV: one down by 0.4 eV (53%), and four up by 8 to 14%. Another learned potential led DFT to a barrier over 0.1 eV lower in 2 of 27 (by 4 to 5%), and to such a deeper minimum in 1 of 28 (by 7% of its binding). Cells about twice as large moved 10 barriers by 0.05 eV on average (1.5% of their mean, but 45% of the smallest), and their binding energies by up to 7%, though the cases that depend most on the k-mesh weren't among them. In 4 cases VASP, on the same structures, differed by up to 0.02 eV in the barrier (at most 8%) and up to 0.13 eV in the binding energy (29% of that one)."], "members": [{"member": "no defect", "note": "In its deepest minimum the guest has taken the site of one Pt, which it has pushed 2.1 Å away. That minimum still counts, as that atom keeps at least half of its bonds.", "r²SCAN+rVV10": 8.4, "HSE06+rVV10": 8.36, "rev-vdW-DF2": 8.05, "RPBE": 7.38}, {"member": "one S vacancy in the upper face", "note": "In r²SCAN+rVV10 a minimum with an atom of the sheet out of its place lies 1.74 eV deeper. In r²SCAN+rVV10 a minimum away from the opening lies 0.09 eV deeper. In its deepest minimum the guest has taken the site of one Pt, which it has pushed 2.1 Å away. That minimum still counts, as that atom keeps at least half of its bonds.", "r²SCAN+rVV10": 8.28, "HSE06+rVV10": 8.29, "rev-vdW-DF2": 7.92, "RPBE": 7.19}, {"member": "two S vacancies, one in each face and as close as they can be", "note": "In r²SCAN+rVV10 a minimum with an atom of the sheet out of its place lies 1.73 eV deeper. In r²SCAN+rVV10 a minimum away from the opening lies 0.3 eV deeper. ", "r²SCAN+rVV10": 8.49, "HSE06+rVV10": 8.64, "rev-vdW-DF2": 8.0, "RPBE": 7.3}], "agreement": {"margin": 0.1, "all methods": {"on_each_member's_sign": {"agree": 3, "disagree": 0}, "on_each_pair's_order": {"agree": 0, "disagree": 0, "too_close_to_tell": 3}}, "HSE06+rVV10 against r²SCAN+rVV10": {"on_each_member's_sign": {"agree": 3, "disagree": 0}, "on_each_pair's_order": {"agree": 1, "disagree": 0, "too_close_to_tell": 2}, "mean_difference": 0.04, "mean_absolute_difference_as_percent_of_the_mean_size": 0.8, "mean_absolute_difference_in_changes_between_members_as_percent_of_their_mean_size": 90.5}, "rev-vdW-DF2 against r²SCAN+rVV10": {"on_each_member's_sign": {"agree": 3, "disagree": 0}, "on_each_pair's_order": {"agree": 1, "disagree": 0, "too_close_to_tell": 2}, "mean_difference": -0.4, "mean_absolute_difference_as_percent_of_the_mean_size": 4.8, "mean_absolute_difference_in_changes_between_members_as_percent_of_their_mean_size": 66.7}, "RPBE against r²SCAN+rVV10": {"on_each_member's_sign": {"agree": 3, "disagree": 0}, "on_each_pair's_order": {"agree": 2, "disagree": 0, "too_close_to_tell": 1}, "mean_difference": -1.1, "mean_absolute_difference_as_percent_of_the_mean_size": 13.1, "mean_absolute_difference_in_changes_between_members_as_percent_of_their_mean_size": 81.0}}}]}